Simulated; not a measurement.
{"material": "amorphous As₁₇Sb₁₃Se₇₀", "nominal_atomic_percent": {"As": 17.0, "Sb": 13.0, "Se": 70.0}, "how_its_cells_were_made": "A learned potential (a NEP) cooled 6 melts of about 100 atoms (starting temperature 1200 K) at 0.7 K/ps, under 0.3 GPa, and another, PET-MAD, annealed them. VASP, in r²SCAN+rVV10 without spin, then relaxed each glass's atoms and volume at 0 K. The melts were cooled under a load, which was chosen to bring six trial glasses near their measured densities. So fast a quench leaves more disorder than a real glass has, and the composition may really crystallise or unmix.", "cell": "Number 5 of 6. One cell's values scatter about the glass's.", "atoms_in_the_cell": {"As": 17, "Sb": 13, "Se": 70}, "structure": {"method": "A learned potential's quench, last relaxed in r²SCAN+rVV10 by our DFT code.", "cubic_cell_side_angstrom": 14.367, "positions_angstrom": {"As": [[13.83, 11.55, 4.93], [12.58, 2.09, 11.02], [3.38, 13.73, 1.89], [12.28, 9.37, 2.39], [9.31, 4.88, 5.88], [4.94, 2.59, 13.68], [8.64, 5.76, 0.43], [1.84, 2.19, 6.23], [5.45, 11.48, 3.95], [2.09, 4.82, 8.41], [11.07, 6.05, 3.33], [2.6, 12.49, 6.37], [0.88, 11.95, 9.38], [9.94, 14.08, 9.78], [7.44, 8.85, 1.15], [2.41, 5.77, 0.87], [7.29, 13.17, 0.57]], "Sb": [[1.03, 3.43, 12.69], [1.14, 13.94, 12.82], [8.16, 11.23, 9.25], [11.12, 14.21, 0.61], [12.74, 7.68, 9.34], [10.79, 5.44, 11.67], [5.49, 8.91, 6.72], [5.39, 2.38, 10.05], [7.99, 1.5, 6.49], [6.81, 6.26, 8.97], [10.62, 13.54, 5.71], [9.31, 8.02, 7.77], [0.67, 9.62, 12.19]], "Se": [[6.45, 6.64, 0.81], [10.37, 11.7, 0.64], [8.93, 9.01, 10.18], [9.01, 12.61, 11.44], [10.62, 1.44, 6.96], [0.46, 6.51, 13.87], [7.91, 10.08, 6.67], [10.8, 5.77, 9.09], [8.73, 0.77, 0.72], [0.0, 13.23, 3.17], [4.92, 1.39, 5.18], [1.67, 2.75, 0.8], [7.36, 3.69, 9.0], [12.24, 14.14, 10.6], [12.87, 6.0, 0.75], [10.49, 12.22, 8.26], [3.58, 8.69, 13.49], [6.61, 3.33, 0.95], [11.64, 4.62, 5.18], [2.92, 6.75, 4.22], [5.13, 10.45, 13.76], [2.32, 7.2, 8.27], [11.62, 10.95, 4.12], [0.42, 7.62, 6.74], [8.04, 13.76, 5.04], [2.41, 11.34, 11.2], [4.96, 4.54, 12.17], [13.14, 3.06, 8.81], [11.62, 9.07, 7.41], [11.96, 7.84, 11.87], [8.99, 6.75, 4.38], [5.01, 12.16, 6.27], [8.38, 5.93, 12.38], [3.24, 12.95, 14.0], [13.45, 0.9, 3.8], [6.43, 0.08, 9.03], [3.36, 7.95, 1.43], [6.17, 6.41, 6.41], [13.34, 12.89, 6.77], [0.85, 4.38, 6.41], [11.16, 0.74, 3.1], [6.63, 1.64, 12.27], [9.67, 7.95, 0.95], [0.07, 4.72, 9.88], [7.26, 9.61, 13.24], [3.89, 2.48, 3.35], [13.41, 10.47, 10.3], [5.48, 9.06, 4.14], [1.44, 5.37, 3.05], [10.31, 2.73, 11.3], [12.85, 7.58, 3.89], [1.87, 10.58, 7.67], [8.12, 3.26, 4.59], [4.11, 2.8, 6.9], [11.88, 4.33, 13.85], [2.75, 5.35, 12.05], [8.57, 11.82, 2.13], [1.64, 8.58, 4.96], [0.05, 1.09, 0.32], [3.31, 11.5, 2.91], [5.16, 4.28, 2.55], [2.88, 13.95, 8.3], [5.74, 14.33, 2.05], [1.04, 1.12, 8.23], [5.49, 11.15, 9.87], [2.44, 1.49, 11.62], [0.16, 10.01, 1.69], [13.82, 11.06, 14.04], [4.66, 7.01, 9.97], [5.7, 13.18, 10.92]]}}, "density": {"method": "The volume that VASP's r²SCAN+rVV10 gave after the learned potential's quench.", "known_error": "It was about 4% under the measured density in 32 chalcogenide glasses and films.", "g_per_cm3": 4.7}, "thermal_conductivity": {"method": "Calculated by the harmonic theory of Allen and Feldman, in r²SCAN+rVV10 without spin, by our plane-wave PAW DFT code. That relaxed the cell's atoms again at its volume, to 0.003 eV/Å, and found its force constants by perturbation theory, at 300 eV and Γ. They were interpolated to 4×4×4 wavevectors, with the long-ranged forces of the Born charges. A mode's diffusivity sums its couplings to the others by the heat flux, and we gave that sum's delta function a Gaussian's standard deviation of 0.35 meV, which is four spacings of the lower half of the modes. The modes have Bose–Einstein statistics, and the structure is frozen at every temperature. Anharmonicity, the long free paths of sound waves, any electrons' heat and a film's interfaces are left out.", "known_error": "It usually reads low, and it failed its check on changes. For about 35 chalcogenide glasses and films at room temperature, it gave a median of about 0.75 of the measured value, and 0.6 to 1.15 for eight in ten. Most bulk selenides read about 0.7, as did Ge₂Sb₂Te₅, the best-measured film, while one laboratory's films and two Te-rich glasses mostly read high. It followed the changes among bulk Ge–Ga–Se glasses, but among like tellurides it did worse than assuming none. Other temperatures are unchecked, and many such glasses soften or crystallise below 600 K.", "at_300_k_w_per_m_k": 0.151, "along_x_y_and_z_at_300_k_w_per_m_k": [0.14, 0.164, 0.149], "by_temperature_w_per_m_k": {"100 K": 0.138, "150 K": 0.146, "200 K": 0.149, "250 K": 0.15, "300 K": 0.151, "400 K": 0.152, "500 K": 0.152, "600 K": 0.153}}, "run_times": ["r²SCAN+rVV10 relaxation, perturbation theory with a field and Allen–Feldman sums in our DFT code (100 atoms): 1,142 s on 16 vCPUs (AMD EPYC)."]}